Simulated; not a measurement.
{"formula": "Tl(H2)(SH)", "space_group": "Pmc2_1", "property": "refractive index and optical absorption", "method": {"name": "r²SCAN+rVV10 by independent particles, moved to HSE06's gap, without excitons, local fields, phonons or spin–orbit coupling", "program": "dft", "known_error": "In our tests on 54 crystals with direct gaps over 1.2 eV, it missed the refractive index measured below the gap by 3% on average, while Abbe numbers were about a quarter too high, and absorption near the edge was often only half the measured."}, "notes": ["Local fields would lower the index and the absorption most for light polarised perpendicular to its layers. In our tests on four layered semiconductors, that index less the one within the layers was 0.2 to 0.6 too high, so a large birefringence may be half the real one, and a small one many times too small or of the wrong sign. If p, d or f levels of Tl form a band edge, spin–orbit coupling mixes them, which can brighten a weak or forbidden transition, though not one that parity forbids, and can shrink the spread between polarisations.", "The onsets share the error of HSE06's gap. In our tests on 56 compounds of Tl, Pb or Bi, HSE06 without spin–orbit coupling missed the measured gap by 0.5 eV on average, and was usually too wide.", "Coordinates of k are in the reciprocal axes of the conventional cell.", "The remaining notes are on the crystal's structure and ground state.", "The gap in r²SCAN+rVV10 is typically 20 to 30% too narrow, by our tests.", "With spin–orbit coupling a gap in r²SCAN+rVV10 is usually too narrow, so it needn't be nearer the real one than the gap without."], "caution": "Some of these results are doubtful; see the notes after them.", "structure": {"cell": {"a": 4.031, "b": 6.631, "c": 7.175}, "sites": [["Tl", "2a", 0, 0.2176, 0], ["H", "2b", 0.5, 0.196, 0.4065], ["H", "2b", 0.5, 0.366, 0.6888], ["H", "2b", 0.5, 0.4763, 0.6669], ["S", "2b", 0.5, 0.0488, 0.2777]], "relaxed_in": "r²SCAN+rVV10", "starting_structure": "a calculated one from the Alexandria database"}, "values": {"refractive_index_at_long_wavelengths": 2.1, "electronic_permittivity": 4.42, "refractive_index_at_589_nm": 2.25, "refractive_index_at_589_nm_by_polarisation": {"along a": 2.36, "along b": 2.11, "along c": 2.27}, "birefringence_at_long_wavelengths": 0.183, "birefringence_at_589_nm": 0.247, "abbe_number": 9.4, "onset_of_direct_absorption_at_1_per_μm_eV": 3.2, "onset_above_band_gap_eV": 0.44, "onset_of_direct_absorption_at_10_per_μm_eV": 3.59, "direct_absorption_at_589_nm_per_μm": 0, "efficiency_of_an_ideal_solar_cell_0.5_μm_thick_by_direct_absorption_percent": 2.4}, "ground_state": {"method": "r²SCAN+rVV10", "program": "dft", "energy_above_hull_meV_per_atom": 39, "magnetic_order": "none"}, "notes_on_the_results": {"notes": ["Every transition is moved up by 0.34 eV, which makes the least direct gap 3.17 eV, as in HSE06. The band gap in HSE06 is 2.76 eV, and without phonons nothing is absorbed between the two.", "The transition across r²SCAN+rVV10's least direct gap, at a point near k = (0, 0.43, 0), is weak: its Kane energy 2|p|²/m is 0.92 eV, as a mean over polarisations (0.00 along a, 2.5 along b and 0.23 along c). The first transition at that point whose mean Kane energy is 1 eV or more lies 0.51 eV higher.", "Some polarisation reaches 1 per μm at 3.17 eV, and at 3.31 eV all of them do, a spread of 0.14 eV. By axis, it is first reached at 3.21 eV along a, 3.17 eV along b and 3.31 eV along c.", "Up to 10 eV, the mean ε₂, smoothed by 0.1 eV, has a peak of 11 at 4.3 eV.", "Sunlight (AM1.5G) offers 3.4 mA/cm² above the band gap of 2.76 eV, of which a film 500 nm thick on a mirror, with no reflection at its front, absorbs 1.1 by direct transitions. With only the radiative loss of a perfect absorber with that gap, a film's efficiency would be 2.4%. With so indirect a gap a real film also absorbs with a phonon's help, as silicon does, and could be far more efficient.", "Spin–orbit coupling, which is left out, narrows the least direct gap by 0.44 eV, and may move the onsets by as much. The Abbe number would be lower, with the edge so near to blue light. A solar cell's efficiency could be far from this one."]}, "run_times": {"this_property": ["HSE06 single point with band energies (10 atoms, 54 k-points, bands at 7 k-points): 11 s on 16 vCPUs (AMD EPYC).", "r²SCAN+rVV10 single point with independent-particle optics (10 atoms, 90 k-points, 45-point k-mesh for the optics, 60 bands, k·p interpolation between the k-points): 35 s on 4 vCPUs (AMD EPYC).", "r²SCAN+rVV10 single point with independent-particle optics (10 atoms, 90 k-points, 1 k-point for the optics, 19 empty bands): 25 s on 4 vCPUs (AMD EPYC).", "Together these used 6.9 vCPU-minutes."]}}